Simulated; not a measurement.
{"film": "amorphous In–Ga–Zn oxide (In:Ga:Zn = 4:1:1)", "defect": "an oxygen vacancy", "method": "Plane-wave PAW DFT in VASP 6.6.1, with the potentials In_d, Ga_d_GW, Zn, O and H, at 450 eV, in a periodic amorphous cell of about 72 metal atoms, made self-consistent at the one k-point (¼, ¼, ¼). Each run begins with a rough one in PBEsol, which in a charged cell gives a BRMIX warning, as it starts from neutral atoms. Every run is a single point at a structure that r²SCAN relaxed in our DFT code, in a cell that a learned potential had quenched. A defect's structure is a minimum from a search about one site. It needn't be the lowest there, nor its charge the stable one. The cell has one defect for about 100 O, and a uniform background cancels any charge. Its O are matched to the perfect film's by the least movement, which also names any vacant site, and a distance from the defect is from the nearest of that site and its H. r²SCAN and LAK are meta-GGAs, and HSE06 is a screened hybrid. A shift is a core electron's binding energy, as XPS sees it, less its element's mean in the perfect cell. An initial-state shift has no hole, and is that of the depth of r²SCAN's 1s level, for the metals too. A shift with the hole comes from the cost in total energy of taking an electron from one atom's O 1s, In 3d, Ga 2p or Zn 2p shell and out of the cell, while the valence electrons relax, without spin, and the atoms and the other core electrons are held. That cost less the 1s level's depth is set against its mean over eight O, or two atoms of that metal, drawn at random from the perfect cell, and the difference is added to the initial-state shift. A defect's cell is aligned with the perfect one on the levels of the half of the atoms that lie furthest from the defect. The atoms described are any hydroxyl's O, the nearest metal to any H on metal and, where electrons are trapped, the nearby metal or pair of metals whose spheres gain most s electrons in r²SCAN. Beside an H, those must also match the metals that hold the electrons in our DFT code. If that leaves no O or no metal, the most changed one is added, which is that within 4 Å whose 1s level the defect moves most, up or down. In, Ga and Zn count as bonded to O within 2.65, 2.35 and 2.5 Å, and to H within 2.45, 2.2 and 2.25, and H to O within 1.3.", "film's_making": "The film is modelled by 7 cubic, periodic and stoichiometric cells of 174 atoms, with no surface and no hydrogen of their own. A learned potential cooled each from a melt, at 10 K/ps from 1,900 to 700 K, at no pressure. 1 more of this film's cells was dropped for beginning to crystallise. r²SCAN relaxed the cells to zero pressure, though a cube keeps a shear stress of about 1 GPa, and aged them: it put a vacancy (neutral, and +2) or a proton at each O, or a hydride beside each metal atom, relaxed, undid that and relaxed again, and kept any form that was over 0.04 eV lower with no O–O or metal–metal bond. A wider search can still find lower ones. A sputtered or ALD film isn't made so, and its structure may differ.", "known_errors": "An initial-state shift can have the wrong sign beside a defect: in our first 450 or so defects, r²SCAN's hole added 0.4 to 1.0 eV at a hydroxyl, and took 0.3 to 1.0 eV from a metal with trapped electrons, 0.2 ± 0.1 from a hydride's metal and 0.1 ± 0.2 from an O beside a vacancy. Beside a charged defect that was alone, with no free carriers, the shifts would be roughly 0.2 eV higher for each positive charge and lower for each negative one, which can be 100% of them, and that isn't added. The few drawn atoms leave the zero of the shifts with a hole unsure by about 0.04 eV, or 8% of a shift of 0.5 eV. In five defects' cells, a cutoff of 600 eV or four k-points moved r²SCAN's shifts by at most 0.01 eV, or 2% of their mean size. Between gases, such shifts were within about 5% of those of PySCF with all electrons, though each metal had only two or three gases. No larger cell was tried, and no second code has repeated a film.", "lab_check": "Against hydroxyls' measured O 1s shifts in eight crystalline hydroxides and oxyhydroxides, r²SCAN's were 14% (0.16 eV) off on average, mostly too small, which passes our bar of 25%. LAK's and HSE06's were 12% off. In amorphous InGaZnO₄, ZnGa₂O₄ and ZnAl₂O₄, seven separations of O 1s from a metal's line, less the same in that metal's own oxide, were 92% (0.23 eV) off in r²SCAN, which misses that bar, though the sources themselves scatter by 0.1 to 0.3 eV. The shifts of metal–metal bonds in GaSe and InSe had the right sign and were 33% too small, but are too few for a test. No shift at a vacancy or a hydride was checked.", "series": "XPS shifts: oxygen vacancies in amorphous In–Ga–Zn oxide (In:Ga:Zn = 4:1:1)", "cell": {"name": "cell 7, site 164", "atoms_with_no_defect": "In48 Ga12 Zn12 O102", "side_Å": 13.24, "film's_density_g/cm³": 6.37}, "charge": "0", "metals_about_the_vacant_site_in_the_perfect_film": "In2GaZn", "atoms_within_4_Å_of_the_defect_or_described_below,_by_their_numbers_in_this_cell,_xyz_in_Å": "the vacant site: 0.00 0.00 0.00; Zn 60: -0.17 0.63 1.56; Ga 58: 1.38 -0.96 0.44; In 37: -2.12 -1.07 -0.03; In 8: 1.12 2.01 -0.79; O 148: -2.16 0.81 1.06; O 97: 2.58 0.42 -0.26; O 89: -1.06 -2.01 -1.56; O 160: 0.93 2.17 1.56; O 147: 2.01 -2.20 -0.82; O 92: -0.96 2.80 -1.00; O 78: 1.62 -1.65 2.16; Ga 50: -2.48 2.11 -0.24; O 103: -1.62 -2.42 1.51; O 128: -0.99 0.07 3.33; O 153: -3.07 0.84 -1.50; Zn 69: 0.46 -3.26 -1.35; O 144: 1.32 1.88 -2.90; O 127: 1.52 -0.84 -3.32; In 13: -0.36 -1.98 3.22; In 28: 3.18 -0.63 -2.14; Ga 49: -1.55 -1.66 -3.27; O 111: -1.08 0.02 -3.85", "about_this_form": ["A wider search in r²SCAN has since found a lower form at this site and charge.", "In r²SCAN this form's highest filled level lies 0.3 to 0.7 eV under the conduction edge. ", "The perfect film here is a lower form of the cell, to which the search for this defect led, though the drawn atoms are the first form's."], "atoms": [{"line": "O 1s of atom 148", "is": "the most changed O within 4 Å", "neighbours_(and_how_many_O_each_metal_has)": "Ga at 1.87 Å (4 O), Ga at 1.98 Å (4 O), Zn at 2.05 Å (3 O), In at 2.18 Å (5 O)", "from_the_defect_Å": 2.54, "in_the_perfect_film": "Ga at 1.86 Å (4 O), Ga at 1.95 Å (4 O), Zn at 2.05 Å (4 O), In at 2.26 Å (6 O)", "moved_from_there_Å": 0.18, "initial-state_shift_in_r²SCAN_eV": 0.89, "of_which_the_change_from_the_perfect_film_eV": 0.37, "shift_with_the_hole_eV": {"r²SCAN": 0.96, "LAK": 0.94, "HSE06": 0.96}}, {"line": "Ga 2p of atom 58", "is": "a metal with a share of the trapped electrons", "neighbours": "O at 1.87, 1.88 and 1.96 Å; nearest metal Zn at 2.49 Å", "from_the_defect_Å": 1.74, "in_the_perfect_film": "O at 1.82, 1.85, 1.88 and 1.90 Å; nearest metal Zn at 3.02 Å", "moved_from_there_Å": 0.17, "s_electrons_gained_in_r²SCAN": 0.08, "initial-state_shift_in_r²SCAN_eV": 0.11, "of_which_the_change_from_the_perfect_film_eV": 0.17, "shift_with_the_hole_eV": {"r²SCAN": -0.6, "LAK": -0.62, "HSE06": -0.65}}], "other_atoms_within_4_Å": {"columns": "the atom (and its neighbours), its distance from the defect in Å, its initial-state shift in r²SCAN, and the change in that from the perfect film, in eV", "rows": ["Zn 60 (3 O, was 4 O) 1.69 1.08 0.57", "In 37 (5 O, was 6 O) 2.38 0.44 0.38", "In 8 (5 O, was 6 O) 2.43 0.39 0.27", "O 97 (In3Ga) 2.63 0.37 0.11", "O 89 (InGaZn) 2.75 0.16 0.30", "O 160 (In3Zn) 2.83 -0.14 0.04", "O 147 (InGaZn2) 3.09 0.07 -0.07", "O 92 (In2Ga) 3.13 0.28 0.16", "O 78 (In2Ga) 3.16 -0.08 -0.15", "Ga 50 (4 O) 3.26 0.12 0.10", "O 103 (In2Ga) 3.28 0.00 0.08", "O 128 (In2GaZn) 3.47 0.55 -0.09", "O 153 (In2GaZn) 3.52 0.55 0.01", "Zn 69 (4 O) 3.56 -0.23 0.07", "O 144 (InGaZn) 3.70 -0.10 0.06", "O 127 (InGaZn) 3.75 -0.22 -0.03", "In 13 (6 O) 3.80 0.55 0.03", "In 28 (6 O) 3.89 -0.18 -0.02", "Ga 49 (4 O) 3.98 -0.04 0.10", "O 111 (Ga2Zn) 4.00 0.33 -0.01"]}, "initial-state_shifts_in_r²SCAN_of_the_cell's_101_O": {"mean_change_from_the_perfect_film_of_the_13_within_4_Å_eV": 0.06, "greatest_eV": {"here": 0.89, "at_the_same_sites_in_the_perfect_film": 0.87}, "number_over_+0.8_eV": {"here": 3, "at_the_same_sites_in_the_perfect_film": 2}}, "mean_seconds_for_one_hole_on_16_vCPUs,_with_the_last_two_starting_from_r²SCAN's_orbitals": {"the start in PBEsol": 230, "r²SCAN": 361, "LAK": 455, "HSE06": 2659}, "run_times": ["r²SCAN ground state, with core levels and field gradients, in VASP, 2 runs (173 to 174 atoms): 668 to 695 s each on 16 vCPUs (AMD EPYC, Intel Xeon).", "single points with a core hole in r²SCAN, then LAK, then HSE06, in VASP, 2 runs (173 atoms): 3,466 to 3,949 s each on 16 vCPUs (AMD EPYC, Intel Xeon).", "LAK ground state, with core levels and field gradients, in VASP (173 atoms): 911 s on 16 vCPUs (Intel Xeon).", "HSE06 ground state, with core levels and field gradients, in VASP (173 atoms): 2,420 s on 16 vCPUs (Intel Xeon)."]}